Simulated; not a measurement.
{"material": "amorphous Ge₄₃Te₅₇", "family": "selector and phase-change alloys", "design": {"base": "Ge", "second": "Te", "second_percent": 57, "third": null, "third_percent": 0, "fourth": null, "fourth_percent": 0}, "nominal_atomic_percent": {"Ge": 43.0, "Te": 57.0}, "method": "A learned potential (a NEP) cooled 6 melts of about 100 atoms (starting temperature 1200 K) at 0.7 to 6.3 K/ps, under 0.3 GPa, and another, PET-MAD, annealed them. r²SCAN+rVV10 then relaxed each glass's atoms and volume at 0 K. The melts were cooled under a load, which was chosen to bring six trial glasses near their measured densities. So fast a quench leaves more disorder than a real glass has, and the composition may really crystallise or unmix. VASP then calculated the cells in r²SCAN+rVV10 at one k-point, without spin. A cell counts as relaxed if no force is over 0.15 eV/Å. A learned potential proposes how the ions follow a strain or a field, and directions in which it slides are pinned. That can leave one cell's modulus a fifth too high. The moduli are Voigt's averages, an upper bound. Neighbours are counted within 0.4 Å of the sum of their covalent radii but not across four-membered rings, and their means are over the atoms. The mean bond length averages each kind of bond's median. The formation energy is from the elements' crystals and molecules, whose runs had their own cutoff and k-meshes, with no correction. The electrons' responses are plain r²SCAN's. The spectrum is of independent electrons on a finer mesh, with the empty bands raised by HSE06's shift. Tauc's line is fitted where α is 100,000 to 400,000 per cm. The index is at 1550 nm, from that spectrum alone. The index leaves out the defects' absorption, below the Tauc gap or under 0.25 eV in r²SCAN. A nearly gapless cell's index can be a fifth from the others'.", "check_against_measurements": {"summary": "Against measurements on chalcogenide films and glasses, this method's mean error, and its root-mean-square error in a change, were: density 3% low and 4% (32 cases, and 1 with no value); Young's modulus 14% low and 20% (32 cases); index 7% high and 11% (18 cases); dielectric constant κ 4% high and 24% (8 cases, and 2 with no value); Tauc gap 22% low and 29% (27 cases). Over amorphous materials of all sorts, they were 1% high and 2% for 50 bond lengths, and 1% high and 13% for 53 coordination numbers. Between like materials the Tauc gap did no better than predicting no change. There were too few cases to judge dielectric constant κ. No formation energy or thermal conductivity was compared.", "properties": {"density": {"bar": "met", "least_change_taken_as_resolved": "10%"}, "Young's modulus": {"bar": "missed, with an error in a change of 20%, against a bar of 13% and 44% for predicting no change", "least_change_taken_as_resolved": "22%"}, "refractive index": {"bar": "missed, with an error in a change of 11%, against a bar of 3.5% and 22% for predicting no change", "least_change_taken_as_resolved": "13%"}, "mean bond length": {"bar": "missed, with an error in a change of 2.7% among films, against a bar of 2% and 22% for predicting no change", "least_change_taken_as_resolved": "4%"}, "mean coordination number": {"bar": "missed, with an error in a change of 13% (15% among films), against a bar of 10% and 69% for predicting no change", "least_change_taken_as_resolved": "17%"}}, "failed": {"Tauc gap, between like materials": "an error in a change of 29%, against a bar of 9% and 24% for predicting no change"}}, "remarks": ["Tauc's line is fitted to the cells' mean r²SCAN spectrum of independent electrons, raised by that much, where α is 100,000 to 400,000 cm⁻¹."], "density_g_per_cm3": {"mean": 5.48, "standard_error": 0.021, "cells": 4}, "youngs_modulus_gpa": {"mean": 26.729, "standard_error": 0.894, "cells": 4}, "refractive_index": {"mean": 4.724, "standard_error": 0.039, "cells": 3}, "tauc_gap_ev": {"mean": 0.378, "standard_error": 0.101, "cells": 3}, "mean_coordination": {"mean": 2.89, "standard_error": 0.029, "cells": 4}, "mean_bond_length_angstrom": {"mean": 2.71, "standard_error": 0.006, "cells": 4}, "formation_energy_ev_per_atom": {"mean": 0.061, "standard_error": 0.003, "cells": 4}, "reuss_lower_bound_on_youngs_modulus_gpa": 24.925, "neighbours": {"Ge": {"Ge": {"number": 0.535, "median_distance_angstrom": 2.561}, "Te": {"number": 2.971, "median_distance_angstrom": 2.716}}, "Te": {"Ge": {"number": 2.241, "median_distance_angstrom": 2.716}, "Te": {"number": 0.184, "median_distance_angstrom": 2.886}}}, "spectrum": {"note": "Near and below the gap it includes the defect states that so fast a quench leaves.", "photon_energy_ev": [0.4, 0.9, 1.4, 1.9, 2.4, 2.9, 3.4], "epsilon_2": [7.615, 9.588, 13.108, 14.575, 15.292, 16.096, 16.011]}, "notes_on_the_results": {"remarks": ["3 of the 6 melts showed Bragg peaks at first, and ended amorphous only when cooled again, faster.", "2 of the 6 melts ended with crystallites or stacked layers, and are left out.", "Cell 1 gave no response to a field. Its gap in r²SCAN is under 0.25 eV, which is too narrow for a finite field.", "Cell 4 gave no response to a field. Its ε∞ was very uneven or far too large, as a level in the gap can make it, and is left out.", "HSE06's highest filled and lowest empty levels at Γ, which may be a defect's, lie 0.50, 0.72, 0.59 eV apart in the cells. It puts the six levels on each side of the gap 0.27 eV further apart, on average, than r²SCAN does.", "The cells' own indices are 4.695, 4.725, 4.793, and those cells' mean density is 5.471 g/cm³.", "These cells' mean spectrum absorbs at the index's wavelength (α is about 80,000 cm⁻¹), so that figure is the real part."]}, "run_times": ["melt and quench on a learned NEP in LAMMPS, and an anneal on PET-MAD-S 1.6, 6 runs (100 atoms): 816 to 1,167 s each on 4 vCPUs (Intel Xeon).", "r²SCAN+rVV10 relaxation in VASP, 4 runs (100 atoms): 527 to 2,730 s each on 16 vCPUs (AMD EPYC, Intel Xeon).", "r²SCAN response to a field in VASP, with no result: 60 s on 16 vCPUs (Intel Xeon).", "r²SCAN+rVV10 elastic constants in VASP, 4 runs (100 atoms): 691 to 1,778 s each on 16 vCPUs (AMD EPYC, Intel Xeon).", "HSE06 levels in VASP, 3 runs (100 atoms): 201 to 229 s each on 16 vCPUs (AMD EPYC, Intel Xeon).", "r²SCAN optical spectrum in VASP, 3 runs (100 atoms): 415 to 904 s each on 16 vCPUs (AMD EPYC).", "r²SCAN response to a field in VASP, 2 runs (100 atoms): 3,128 to 3,292 s each on 16 vCPUs (AMD EPYC).", "r²SCAN+rVV10 force constants in VASP, 2 runs (100 atoms): 483 to 620 s each on 16 vCPUs (AMD EPYC)."]}